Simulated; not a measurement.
{"formula": "CoNiPt2", "space_group": "Pmmm", "property": "magnetic moments under pressure", "method": {"name": "r²SCAN, from cells of slightly less and more volume with the shape and atoms relaxed, at 0 K", "program": "dft", "known_error": "In our tests of r²SCAN on three strongly magnetic metals, the net moment's fall with pressure was within 12% of the measured one in two of them, but three times too small in YFe₂, and in 29 crystals whose d ln m/d ln V was 1 or more, another meta-GGA found no magnetic order in half, and typically differed by a factor of two in the rest."}, "notes": ["The values leave out spin–orbit coupling.", "The remaining notes are on the crystal's structure and ground state.", "r²SCAN puts the magnetic metals Cr, Fe and Co too low in energy beside many of their compounds, so one that has been made can seem unstable, most of all where that element is among its competing phases.", "r²SCAN can give a metal moments that are too large, or that the real one lacks, and can choose the wrong order."], "caution": "Some of these results are doubtful; see the notes after them.", "structure": {"cell": {"a": 2.686, "b": 3.662, "c": 5.389}, "sites": [["Co", "1a", 0, 0, 0], ["Ni", "1c", 0, 0, 0.5], ["Pt", "2t", 0.5, 0.5, 0.2505]], "relaxed_in": "r²SCAN", "starting_structure": "a calculated one from the Alexandria database"}, "values": {"log_moment_slope_with_log_volume": 0.44, "hydrostatic_bulk_modulus_GPa": 213}, "ground_state": {"method": "r²SCAN", "program": "dft", "energy_above_hull_meV_per_atom": 4, "magnetic_order": "ferromagnetic"}, "notes_on_the_results": {"notes": ["With 2% less and more volume (steps of 0.02 in ln V), and the shape and atoms relaxed, in the same magnetic order, the pressure changes by +4.54 and −3.97 GPa, which is a bulk modulus of 213 GPa. Each 1% of volume changes a by 0.28%, b by 0.41% and c by 0.31%.", "The integral of the spin density's size, which is 1.06 μB per atom, changes by −0.93% when squeezed and by +0.82% when stretched, so d ln m/d ln V is 0.44. The net moment changes by −0.036 and +0.035 μB per formula unit.", "Its elastic constants didn't settle whether the structure is mechanically stable, and these results are for it with its symmetry kept."]}, "run_times": {"this_property": ["r²SCAN relaxation in a fixed cell, 8 runs (4 atoms, 3,888 k-points, spin-polarised): from 18 s (2 steps) to 46 s (3 steps) on 16 vCPUs, summing to 4.7 min."]}}